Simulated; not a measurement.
{"formula": "SrPt4As6", "space_group": "C2/c", "property": "refractive index and optical absorption", "method": {"name": "r²SCAN by independent particles, moved to HSE06's gap, without excitons, local fields, phonons or spin–orbit coupling", "program": "dft", "known_error": "In our tests on 54 crystals with direct gaps over 1.2 eV, it missed the refractive index measured below the gap by 3% on average, while Abbe numbers were about a quarter too high, and absorption near the edge was often only half the measured."}, "notes": ["If p, d or f levels of Pt form a band edge, spin–orbit coupling mixes them, which can brighten a weak or forbidden transition, though not one that parity forbids, and can shrink the spread between polarisations.", "The onsets share the error of HSE06's gap. In our tests on nine compounds of Pd, Pt or Ir without moments, none an oxide, fluoride or chloride, HSE06 missed the measured gap by 0.3 eV on average, either way.", "Coordinates of k are in the reciprocal axes of the conventional cell."], "caution": "Some of these results are doubtful; see the notes after them.", "structure": {"cell": {"a": 8.641, "b": 8.371, "c": 12.042, "beta": 90.9}, "sites": [["Sr", "4e", 0, 0.0941, 0.25], ["Pt", "4a", 0, 0, 0], ["Pt", "4b", 0, 0.5, 0], ["Pt", "8f", 0.2158, 0.2099, 0.7503], ["As", "8f", 0.1157, 0.4809, 0.6918], ["As", "8f", 0.1313, 0.2462, 0.9454], ["As", "8f", 0.2484, 0.3709, 0.4436]], "relaxed_in": "r²SCAN", "starting_structure": "a calculated one from the Materials Project"}, "values": {"refractive_index_at_long_wavelengths": 4.41, "electronic_permittivity": 19.4, "refractive_index_at_589_nm": 4.91, "refractive_index_at_589_nm_by_polarisation": {"nearly perpendicular to the bc plane": 4.67, "at 7° from c": 5.01, "along b": 5.04}, "birefringence_at_long_wavelengths": 0.209, "birefringence_at_589_nm": 0.366, "abbe_number": null, "onset_of_direct_absorption_at_1_per_μm_eV": 0.75, "onset_above_band_gap_eV": 0.33, "onset_of_direct_absorption_at_10_per_μm_eV": 1.37, "direct_absorption_at_589_nm_per_μm": 33, "efficiency_of_an_ideal_solar_cell_0.5_μm_thick_by_direct_absorption_percent": 9.6}, "ground_state": {"method": "r²SCAN", "program": "dft", "energy_above_hull_meV_per_atom": 0, "magnetic_order": "none"}, "notes_on_the_results": {"notes": ["Every transition is moved up by 0.17 eV, which makes the least direct gap 0.51 eV, as in HSE06. The band gap in HSE06 is 0.43 eV, and without phonons nothing is absorbed between the two.", "The transition across r²SCAN's least direct gap, at a point near k = (0.64, 0, −0.05), is weak: its Kane energy 2|p|²/m is 0.37 eV, as a mean over polarisations. The first transition at that point whose mean Kane energy is 1 eV or more lies 1.25 eV higher.", "Some polarisation reaches 1 per μm at 0.52 eV, and at 0.95 eV all of them do, a spread of 0.43 eV. The first polarisation lies at 27° from c and the last along a, 64° apart.", "Up to 8 eV, the mean ε₂, smoothed, has a peak of 24 at 2.7 eV.", "Light of 589 nm lies above the direct gap, so the index there is the real part of a complex one, which we haven't tested and which can change fast with the wavelength. The mean index doesn't rise from 656 nm to 486, where it is 4.98 and 4.84, so it has no Abbe number.", "Sunlight (AM1.5G) offers 66.8 mA/cm² above the band gap of 0.43 eV, of which a film 500 nm thick on a mirror, with no reflection at its front, absorbs 59.0 by direct transitions. With only the radiative loss of a perfect absorber with that gap, a film's efficiency would be 9.6%.", "Spin–orbit coupling, which is left out, widens the least direct gap by 0.06 eV, and may move the onsets by as much.", "The remaining notes are on the crystal's structure and ground state.", "The ground state's band edges weren't searched for again with spin–orbit coupling, so its gap with that may be too wide.", "In r²SCAN, a gap as narrow as this crystal's is often half the real one, or less."]}, "run_times": {"this_property": ["HSE06 single point with band energies, 3 runs (22 atoms, 48 k-points): from 76 s (bands at 7 k-points) to 83 s (bands at 10 k-points) on 32 vCPUs (AMD EPYC), summing to 4.0 min.", "r²SCAN single point with independent-particle optics, 2 runs (22 atoms, 72 k-points): 27 s (1 k-point for the optics, 77 empty bands) and 47 min (134 empty bands) on 16 vCPUs (AMD EPYC).", "Together these used 15 vCPU-hours."]}}